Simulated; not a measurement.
{"formula": "AgMgPt2O6", "space_group": "Cmmm", "property": "relaxed structure and formation energy", "method": {"name": "r²SCAN", "program": "our DFT code", "known_error": "On oxides and halides in our tests, it missed measured formation enthalpies by 0.07 eV per atom and volumes by 1% on average. Its competing phases and elements may have used any of our builds. Put on one zero, their energies agreed within 0.13 meV per atom in nine of ten, but about one magnetic run in fifty ended in another state."}, "notes": ["A learned potential took the relaxation's first steps, and DFT finished it. No distortion of lower symmetry was looked for, except any that an order of spins or orbitals brings, so the crystal may be unstable against one.", "The values with spin–orbit coupling rest on a further run, with no atom moved and the spins started along c. All the others leave it out. In our tests on six compounds, our DFT code and VASP differed by 0.01 eV per atom on average in the coupling's effect on the formation energy.", "The hull is built from a list of measured and predicted phases of these elements, in the same method. Most of those were relaxed by a learned potential and then loosely by DFT, which in a few left the potential's cell as it was.", "In our tests the cohesive energies of 22 transition metals missed by 0.4 eV per atom on average, and a compound carries its elements' errors in proportion.", "A label such as O1 counts that element's sites, in the structure's order.", "The formation energy is relative to fcc Ag, hcp Mg, fcc Pt and O₂ molecules.", "Our list of phases has no other structure of this formula, so none was compared.", "Its gap is called direct or indirect in the zone of the magnetic cell, which is twice as large as the crystal's primitive cell and folds its bands.", "r²SCAN can choose the wrong magnetic order, or give one to a crystal that really has none."], "caution": "Some of these results are doubtful; see the notes after them.", "values": {"formation_energy_eV_per_atom": -0.991, "energy_above_hull_meV_per_atom": 40, "cohesive_energy_eV_per_atom": 4.29, "band_gap_eV": 0.46, "gap_is_direct": false, "least_direct_gap_eV": 0.65, "density_g_per_cm3": 8.92, "volume_Å3_per_atom": 11.51, "magnetic_order": "antiferromagnetic", "kind_of_order_is_decided_in_this_method": true, "net_moment_μB_per_formula_unit": 0.0, "formation_energy_with_spin_orbit_eV_per_atom": -1.008, "band_gap_with_spin_orbit_eV": 0.48, "dimensions_of_bonding": 3, "is_polar": false, "nearest_neighbours_Å": {"Pt–O": 2.01, "Ag–O": 2.06, "Mg–O": 2.2}, "neighbours": {"Ag": "4 O at 2.06 Å and 2 Ag at 3.17 Å [AgO₄ square, angles 78 to 102°]", "Mg": "8 O (4 at 2.20 and 4 at 2.39 Å) [distorted MgO₈ cube]", "Pt": "6 O (4 at 2.01 and 2 at 2.05 Å) [PtO₆ octahedron, angles 76 to 104°]", "O1": "2 Pt at 2.05 Å and 2 Mg at 2.20 Å", "O2": "2 Pt at 2.01 Å, 1 Ag at 2.06 Å and 1 Mg at 2.39 Å"}, "shortest_distances_of_other_pairs_Å": {"Mg–Mg": 3.17, "Pt–Pt": 3.17, "Ag–Pt": 3.48, "Mg–Pt": 3.48, "Ag–Mg": 3.61}, "lowest_mixture_of_other_formulas": [{"formula": "PtO2", "space_group": "Pnnm", "share_of_atoms": 0.45, "formation_energy_eV_per_atom": -0.625, "structure_is_from": "the Materials Project"}, {"formula": "Ag3Mg2PtO6", "space_group": "C2/m", "share_of_atoms": 0.4, "formation_energy_eV_per_atom": -1.286, "structure_is_by_analogy": true}, {"formula": "Mg2PtO4", "space_group": "C2", "share_of_atoms": 0.117, "formation_energy_eV_per_atom": -2.009, "structure_is_by_analogy": true}, {"formula": "O2", "space_group": "C2/m", "share_of_atoms": 0.033, "formation_energy_eV_per_atom": -0.028, "structure_is_from": "the Materials Project"}], "energy_above_that_mixture_meV_per_atom": 40}, "structure": {"cell": {"a": 7.218, "b": 10.057, "c": 3.171}, "sites": [["Ag", "2a", 0, 0, 0], ["Mg", "2b", 0.5, 0, 0], ["Pt", "4f", 0.25, 0.25, 0.5], ["O", "4j", 0, 0.3477, 0.5], ["O", "8p", 0.2221, 0.1292, 0]], "relaxed_in": "r²SCAN", "before_relaxation": {"source": "a calculated one, made by putting other elements into a structure from the Materials Project or the Crystallography Open Database and relaxing it with the learned potential PET-OMat", "space_group": "Cmmm", "cell": {"a": 7.29, "b": 10.134, "c": 3.204}, "sites": [["Ag", "2a", 0, 0, 0], ["Mg", "2b", 0.5, 0, 0], ["Pt", "4f", 0.25, 0.25, 0.5], ["O", "4j", 0, 0.3501, 0.5], ["O", "8p", 0.2197, 0.1294, 0]]}}, "notes_on_the_results": {"notes": ["Through its 4 O, Ag shares edges with 2 Mg, and corners with 8 Pt. Through its 8 O, Mg shares edges with 2 Ag, 2 Mg and 8 Pt. Through its 6 O, Pt shares edges with 4 Mg and 2 Pt, and corners with 4 Ag and 2 Pt (Pt–O–Pt 123°).", "Without a U, the gap in r²SCAN of a compound with moments on an open d shell can be several times too narrow."]}, "run_times": {"relaxation_and_ground_state": ["Our DFT code, r²SCAN single point, 15 runs: from 10 s (10 atoms, 105 k-points, spin-polarised) to 29 s (10 atoms, 384 k-points, spin-polarised) on 4 vCPUs (AMD EPYC), summing to 4.3 min.", "Our DFT code, r²SCAN single point, 5 runs (spin-polarised): from 6 s (20 atoms, 80 k-points, light settings) to 22 s (40 atoms, 48 k-points, light settings) on 16 vCPUs (AMD EPYC), summing to 75 s.", "Our DFT code, r²SCAN relaxation (10 atoms, 150 k-points, spin-polarised, 6 steps): 9 s on 16 vCPUs (AMD EPYC).", "Our DFT code, r²SCAN single point with band energies, 4 runs (20 atoms, spin-polarised): from 12 s (72 k-points, bands at 11 k-points) to 23 s (180 k-points, bands at 25 k-points) on 16 vCPUs (AMD EPYC), summing to 76 s.", "Our DFT code, r²SCAN+SOC single point with band energies (20 atoms, 72 k-points, bands at 11 k-points): 79 s on 16 vCPUs (AMD EPYC).", "Together these used 81 vCPU-minutes."]}}